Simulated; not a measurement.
{"series": "Single H atoms in oxygen vacancies in amorphous In–Hf oxide (In:Hf = 5:1)", "what_changes": "the site, named by the metals about the O that was taken out", "about": "These values are gathered from the members' own records, and the series may have further members that aren't given here. A pair of members is compared in the methods that have both. The methods disagree on it if two put it in opposite orders, each by more than any stated margin, and it's otherwise too close to tell if one is within that margin. Signs are counted likewise. A percentage is null where the mean size is within the margin. Agreement between methods doesn't show that they're right.", "quantities": [{"quantity": "the level (+1/−1) from the conduction edge, in eV", "methods_and_checks": ["Plane-wave PAW DFT, in periodic amorphous cells of 52 to 72 metal atoms that a learned potential quenched and r²SCAN relaxed. r²SCAN found the structures, and the hybrids are single points there. DD-PBE0 has 1/ε∞ of exact exchange, and HISS is a double range-separated hybrid. \"HSE06, relaxed\" is no single point, but has each structure converged again in HSE06. At each charge DFT relaxed starting structures about the site, and for a full shell that stayed there a learned potential proposed more. The lowest form at the site was taken, which needn't be the lowest in the cell. Where hops were searched, it then settled, step by step, into any lower minimum that it reaches with its electrons kept, either over less than 0.2 eV or, if that minimum is no hop away, by a way no higher than its lowest hop. Values are for the settled form unless they say otherwise. Only forms with the H on metal were searched, and a hydroxyl beside trapped electrons may lie lower, as one did by 1.1 eV in r²SCAN in a cell of amorphous SnO₂. Further electrons count as the defect's if a metal within 4.2 Å of the H has a good share of them, so their trap may be a new bond beside it. Some starts at −1 moved metals, an O or the H by 1 to 3 Å to make room for one, and how fast such a form arises is unknown. The learned potential followed up only the first round of those starts, and only where that gave a new or lower form. A formation energy has the Fermi level at the conduction edge, counts O from ½O₂ and H from ½H₂ at rest, and has Kumagai and Oba's correction for a charge's images. A level (q/q′) is the Fermi level at which those charges tie. Levels are counted from the same method's conduction edge in the perfect cell, with its atoms at rest, so a negative one is in the gap and a positive one in the band. A site that has no such form, as one that traps nothing, has no value. A random sample of defects was repeated, across some tens of amorphous oxides of In or Sn with various other cations. From each method's conduction edge, 136 levels lay on average 0.53 eV higher in r²SCAN than in the RPA with G₀W₀'s edge, and 0.38 higher in HSE06 (20 and 14% of G₀W₀'s gap). DD-PBE0's and HISS's differed from the RPA's by 2 and 4% of it (root mean squares), though their gaps are 19 and 23% wider. None of those was a one-electron level, or that of a hydroxyl's own search. Shallow forms may ionise in a larger cell. Nothing that this method gives for defects in this film has been checked against measurements. Against six measured amorphous oxides with Sn or Mg, HSE06's gaps were on average 31% too narrow, and HISS's and DD-PBE0's 12 and 15% off (root mean squares). What follows is of the same method in oxides of In, Ga and Zn alone. We found no measured thermodynamic level or formation energy of this defect in an amorphous film, so those and their trends with composition are unchecked. In crystalline ZnO, r²SCAN makes H on an O site a shallow donor, as is observed. Five of hydrogen's harmonic wavenumbers in crystalline ZnO and In₂O₃ were 5.3% from measured ones in r²SCAN (root mean square, with the stretches' anharmonicity taken out), which just misses our bar of 5%. This defect's two were 8% low and 5% high. HSE06's gap of amorphous InGaZnO₄ is 21% under measured ones, and DD-PBE0's and HISS's are 8 to 9% over."], "members": [{"member": "cell 1, site 151 (In3)", "r²SCAN": 1.04, "HSE06": 0.93, "DD-PBE0": 0.63, "HISS": 0.73, "HSE06, relaxed": 0.86}, {"member": "cell 1, site 90 (In3Hf)", "r²SCAN": 0.73, "HSE06": 0.55, "DD-PBE0": 0.26, "HISS": 0.24, "HSE06, relaxed": 0.51}, {"member": "cell 2, site 136 (In4)", "r²SCAN": 0.68, "HSE06": 0.47, "DD-PBE0": 0.18, "HISS": 0.13}, {"member": "cell 2, site 71 (In4)", "note": "Its trapped form is shallow in r²SCAN.", "r²SCAN": 0.92, "HSE06": 0.8, "DD-PBE0": 0.51, "HISS": 0.56}, {"member": "cell 3, site 75 (In4)", "note": "Its trapped form is shallow in r²SCAN.", "r²SCAN": 1.15, "HSE06": 0.97, "DD-PBE0": 0.68, "HISS": 0.67, "HSE06, relaxed": 0.95}, {"member": "cell 3, site 96 (In3)", "note": "Its trapped form is shallow in r²SCAN.", "r²SCAN": 0.69, "HSE06": 0.51, "DD-PBE0": 0.22, "HISS": 0.21, "HSE06, relaxed": 0.47}, {"member": "cell 4, site 113 (In4)", "note": "Its trapped form is shallow in r²SCAN.", "r²SCAN": 0.9, "HSE06": 0.77, "DD-PBE0": 0.48, "HISS": 0.55, "HSE06, relaxed": 0.75}, {"member": "cell 4, site 87 (In3)", "r²SCAN": 0.2, "HSE06": 0.11, "DD-PBE0": -0.19, "HISS": -0.14, "HSE06, relaxed": 0.08}, {"member": "cell 5, site 134 (In4)", "r²SCAN": 0.55, "HSE06": 0.35, "DD-PBE0": 0.06, "HISS": 0.0, "HSE06, relaxed": 0.32}, {"member": "cell 5, site 150 (In3Hf)", "note": "Its trapped form is shallow in r²SCAN.", "r²SCAN": 0.98, "HSE06": 0.8, "DD-PBE0": 0.52, "HISS": 0.51}, {"member": "cell 6, site 150 (In4)", "note": "Its trapped form is shallow in r²SCAN.", "r²SCAN": 1.07, "HSE06": 0.88, "DD-PBE0": 0.6, "HISS": 0.59, "HSE06, relaxed": 0.84}, {"member": "cell 6, site 75 (In2Hf)", "r²SCAN": 0.76, "HSE06": 0.6, "DD-PBE0": 0.32, "HISS": 0.32}]}, {"quantity": "the level (+1/−1) from the conduction edge once each charge has made the most downhill of its lowest few hops, if any, in eV", "methods_and_checks": ["Plane-wave PAW DFT, in periodic amorphous cells of 52 to 72 metal atoms that a learned potential quenched and r²SCAN relaxed. r²SCAN found the structures, and the hybrids are single points there. DD-PBE0 has 1/ε∞ of exact exchange, and HISS is a double range-separated hybrid. \"HSE06, relaxed\" is no single point, but has each structure converged again in HSE06. At each charge DFT relaxed starting structures about the site, and for a full shell that stayed there a learned potential proposed more. The lowest form at the site was taken, which needn't be the lowest in the cell. Where hops were searched, it then settled, step by step, into any lower minimum that it reaches with its electrons kept, either over less than 0.2 eV or, if that minimum is no hop away, by a way no higher than its lowest hop. Values are for the settled form unless they say otherwise. Only forms with the H on metal were searched, and a hydroxyl beside trapped electrons may lie lower, as one did by 1.1 eV in r²SCAN in a cell of amorphous SnO₂. Further electrons count as the defect's if a metal within 4.2 Å of the H has a good share of them, so their trap may be a new bond beside it. Some starts at −1 moved metals, an O or the H by 1 to 3 Å to make room for one, and how fast such a form arises is unknown. The learned potential followed up only the first round of those starts, and only where that gave a new or lower form. A formation energy has the Fermi level at the conduction edge, counts O from ½O₂ and H from ½H₂ at rest, and has Kumagai and Oba's correction for a charge's images. A level (q/q′) is the Fermi level at which those charges tie. Levels are counted from the same method's conduction edge in the perfect cell, with its atoms at rest, so a negative one is in the gap and a positive one in the band. A site that has no such form, as one that traps nothing, has no value. A random sample of defects was repeated, across some tens of amorphous oxides of In or Sn with various other cations. From each method's conduction edge, 136 levels lay on average 0.53 eV higher in r²SCAN than in the RPA with G₀W₀'s edge, and 0.38 higher in HSE06 (20 and 14% of G₀W₀'s gap). DD-PBE0's and HISS's differed from the RPA's by 2 and 4% of it (root mean squares), though their gaps are 19 and 23% wider. None of those was a one-electron level, or that of a hydroxyl's own search. Shallow forms may ionise in a larger cell. Nothing that this method gives for defects in this film has been checked against measurements. Against six measured amorphous oxides with Sn or Mg, HSE06's gaps were on average 31% too narrow, and HISS's and DD-PBE0's 12 and 15% off (root mean squares). What follows is of the same method in oxides of In, Ga and Zn alone. We found no measured thermodynamic level or formation energy of this defect in an amorphous film, so those and their trends with composition are unchecked. In crystalline ZnO, r²SCAN makes H on an O site a shallow donor, as is observed. Five of hydrogen's harmonic wavenumbers in crystalline ZnO and In₂O₃ were 5.3% from measured ones in r²SCAN (root mean square, with the stretches' anharmonicity taken out), which just misses our bar of 5%. This defect's two were 8% low and 5% high. HSE06's gap of amorphous InGaZnO₄ is 21% under measured ones, and DD-PBE0's and HISS's are 8 to 9% over."], "members": [{"member": "cell 1, site 151 (In3)", "r²SCAN": 1.04, "HSE06": 0.93, "DD-PBE0": 0.63, "HISS": 0.73, "HSE06, relaxed": 0.86}, {"member": "cell 1, site 90 (In3Hf)", "r²SCAN": 0.73, "HSE06": 0.55, "DD-PBE0": 0.26, "HISS": 0.24, "HSE06, relaxed": 0.51}, {"member": "cell 2, site 136 (In4)", "r²SCAN": 0.93, "HSE06": 0.77, "DD-PBE0": 0.48, "HISS": 0.37}, {"member": "cell 2, site 71 (In4)", "note": "Its trapped form is shallow in r²SCAN.", "r²SCAN": 0.92, "HSE06": 0.8, "DD-PBE0": 0.51, "HISS": 0.56}, {"member": "cell 3, site 75 (In4)", "note": "Its trapped form is shallow in r²SCAN.", "r²SCAN": 1.17, "HSE06": 1.01, "DD-PBE0": 0.71, "HISS": 0.52, "HSE06, relaxed": 0.97}, {"member": "cell 3, site 96 (In3)", "note": "Its trapped form is shallow in r²SCAN.", "r²SCAN": 0.69, "HSE06": 0.51, "DD-PBE0": 0.22, "HISS": 0.21, "HSE06, relaxed": 0.47}, {"member": "cell 4, site 113 (In4)", "note": "Its trapped form is shallow in r²SCAN.", "r²SCAN": 0.9, "HSE06": 0.77, "DD-PBE0": 0.48, "HISS": 0.55, "HSE06, relaxed": 0.75}, {"member": "cell 4, site 87 (In3)", "r²SCAN": 0.2, "HSE06": 0.11, "DD-PBE0": -0.19, "HISS": -0.14, "HSE06, relaxed": 0.08}, {"member": "cell 5, site 134 (In4)", "r²SCAN": 0.76, "HSE06": 0.58, "DD-PBE0": 0.28, "HISS": 0.26, "HSE06, relaxed": 0.54}, {"member": "cell 5, site 150 (In3Hf)", "note": "Its trapped form is shallow in r²SCAN.", "r²SCAN": 0.98, "HSE06": 0.8, "DD-PBE0": 0.52, "HISS": 0.51}, {"member": "cell 6, site 150 (In4)", "note": "Its trapped form is shallow in r²SCAN.", "r²SCAN": 1.07, "HSE06": 0.88, "DD-PBE0": 0.6, "HISS": 0.59, "HSE06, relaxed": 0.84}, {"member": "cell 6, site 75 (In2Hf)", "r²SCAN": 1.29, "HSE06": 1.22, "DD-PBE0": 0.92, "HISS": 0.92, "HSE06, relaxed": 1.15}]}, {"quantity": "the formation energy at charge +1, in eV", "methods_and_checks": ["Plane-wave PAW DFT, in periodic amorphous cells of 52 to 72 metal atoms that a learned potential quenched and r²SCAN relaxed. r²SCAN found the structures, and the hybrids are single points there. DD-PBE0 has 1/ε∞ of exact exchange, and HISS is a double range-separated hybrid. \"HSE06, relaxed\" is no single point, but has each structure converged again in HSE06. At each charge DFT relaxed starting structures about the site, and for a full shell that stayed there a learned potential proposed more. The lowest form at the site was taken, which needn't be the lowest in the cell. Where hops were searched, it then settled, step by step, into any lower minimum that it reaches with its electrons kept, either over less than 0.2 eV or, if that minimum is no hop away, by a way no higher than its lowest hop. Values are for the settled form unless they say otherwise. Only forms with the H on metal were searched, and a hydroxyl beside trapped electrons may lie lower, as one did by 1.1 eV in r²SCAN in a cell of amorphous SnO₂. Further electrons count as the defect's if a metal within 4.2 Å of the H has a good share of them, so their trap may be a new bond beside it. Some starts at −1 moved metals, an O or the H by 1 to 3 Å to make room for one, and how fast such a form arises is unknown. The learned potential followed up only the first round of those starts, and only where that gave a new or lower form. A formation energy has the Fermi level at the conduction edge, counts O from ½O₂ and H from ½H₂ at rest, and has Kumagai and Oba's correction for a charge's images. A level (q/q′) is the Fermi level at which those charges tie. Levels are counted from the same method's conduction edge in the perfect cell, with its atoms at rest, so a negative one is in the gap and a positive one in the band. A site that has no such form, as one that traps nothing, has no value. A random sample of defects was repeated, across some tens of amorphous oxides of In or Sn with various other cations. From each method's conduction edge, 136 levels lay on average 0.53 eV higher in r²SCAN than in the RPA with G₀W₀'s edge, and 0.38 higher in HSE06 (20 and 14% of G₀W₀'s gap). DD-PBE0's and HISS's differed from the RPA's by 2 and 4% of it (root mean squares), though their gaps are 19 and 23% wider. None of those was a one-electron level, or that of a hydroxyl's own search. Shallow forms may ionise in a larger cell. Nothing that this method gives for defects in this film has been checked against measurements. Against six measured amorphous oxides with Sn or Mg, HSE06's gaps were on average 31% too narrow, and HISS's and DD-PBE0's 12 and 15% off (root mean squares). What follows is of the same method in oxides of In, Ga and Zn alone. We found no measured thermodynamic level or formation energy of this defect in an amorphous film, so those and their trends with composition are unchecked. In crystalline ZnO, r²SCAN makes H on an O site a shallow donor, as is observed. Five of hydrogen's harmonic wavenumbers in crystalline ZnO and In₂O₃ were 5.3% from measured ones in r²SCAN (root mean square, with the stretches' anharmonicity taken out), which just misses our bar of 5%. This defect's two were 8% low and 5% high. HSE06's gap of amorphous InGaZnO₄ is 21% under measured ones, and DD-PBE0's and HISS's are 8 to 9% over."], "members": [{"member": "cell 1, site 151 (In3)", "r²SCAN": 2.5, "HSE06": 2.52, "DD-PBE0": 2.8, "HISS": 3.16, "HSE06, relaxed": 2.56}, {"member": "cell 1, site 90 (In3Hf)", "r²SCAN": 3.21, "HSE06": 3.17, "DD-PBE0": 3.47, "HISS": 3.83, "HSE06, relaxed": 3.21}, {"member": "cell 2, site 136 (In4)", "r²SCAN": 3.74, "HSE06": 3.64, "DD-PBE0": 3.94, "HISS": 4.24, "HSE06, relaxed": 3.67}, {"member": "cell 2, site 71 (In4)", "r²SCAN": 2.74, "HSE06": 2.69, "DD-PBE0": 2.99, "HISS": 3.33, "HSE06, relaxed": 2.74}, {"member": "cell 3, site 75 (In4)", "r²SCAN": 3.16, "HSE06": 3.1, "DD-PBE0": 3.39, "HISS": 3.73, "HSE06, relaxed": 3.09}, {"member": "cell 3, site 96 (In3)", "r²SCAN": 3.05, "HSE06": 3.06, "DD-PBE0": 3.35, "HISS": 3.71, "HSE06, relaxed": 3.1}, {"member": "cell 4, site 113 (In4)", "r²SCAN": 3.38, "HSE06": 3.27, "DD-PBE0": 3.57, "HISS": 3.85, "HSE06, relaxed": 3.27}, {"member": "cell 4, site 87 (In3)", "r²SCAN": 2.63, "HSE06": 2.5, "DD-PBE0": 2.8, "HISS": 3.01, "HSE06, relaxed": 2.53}, {"member": "cell 5, site 134 (In4)", "r²SCAN": 3.35, "HSE06": 3.27, "DD-PBE0": 3.56, "HISS": 3.88, "HSE06, relaxed": 3.3}, {"member": "cell 5, site 150 (In3Hf)", "r²SCAN": 3.4, "HSE06": 3.32, "DD-PBE0": 3.61, "HISS": 3.93}, {"member": "cell 6, site 150 (In4)", "r²SCAN": 2.84, "HSE06": 2.77, "DD-PBE0": 3.06, "HISS": 3.39, "HSE06, relaxed": 2.79}, {"member": "cell 6, site 75 (In2Hf)", "note": "Its own metals are In4.", "r²SCAN": 3.48, "HSE06": 3.48, "DD-PBE0": 3.76, "HISS": 4.2}], "agreement": {"margin": 0.05, "all methods": {"on_each_member's_sign": {"agree": 12, "disagree": 0}, "on_each_pair's_order": {"agree": 56, "disagree": 1, "too_close_to_tell": 9}}, "HSE06 against r²SCAN": {"on_each_member's_sign": {"agree": 12, "disagree": 0}, "on_each_pair's_order": {"agree": 60, "disagree": 0, "too_close_to_tell": 6}, "mean_difference": -0.0575, "mean_absolute_difference_as_percent_of_the_mean_size": 2.0, "mean_absolute_difference_in_changes_between_members_as_percent_of_their_mean_size": 12.6}, "DD-PBE0 against r²SCAN": {"on_each_member's_sign": {"agree": 12, "disagree": 0}, "on_each_pair's_order": {"agree": 60, "disagree": 0, "too_close_to_tell": 6}, "mean_difference": 0.235, "mean_absolute_difference_as_percent_of_the_mean_size": 7.5, "mean_absolute_difference_in_changes_between_members_as_percent_of_their_mean_size": 11.4}, "HISS against r²SCAN": {"on_each_member's_sign": {"agree": 12, "disagree": 0}, "on_each_pair's_order": {"agree": 57, "disagree": 1, "too_close_to_tell": 8}, "mean_difference": 0.565, "mean_absolute_difference_as_percent_of_the_mean_size": 18.1, "mean_absolute_difference_in_changes_between_members_as_percent_of_their_mean_size": 24.4}, "HSE06, relaxed against r²SCAN": {"on_each_member's_sign": {"agree": 10, "disagree": 0}, "on_each_pair's_order": {"agree": 40, "disagree": 0, "too_close_to_tell": 5}, "mean_difference": -0.034, "mean_absolute_difference_as_percent_of_the_mean_size": 1.8, "mean_absolute_difference_in_changes_between_members_as_percent_of_their_mean_size": 15.2}}}, {"quantity": "the formation energy at charge −1, in eV", "methods_and_checks": ["Plane-wave PAW DFT, in periodic amorphous cells of 52 to 72 metal atoms that a learned potential quenched and r²SCAN relaxed. r²SCAN found the structures, and the hybrids are single points there. DD-PBE0 has 1/ε∞ of exact exchange, and HISS is a double range-separated hybrid. \"HSE06, relaxed\" is no single point, but has each structure converged again in HSE06. At each charge DFT relaxed starting structures about the site, and for a full shell that stayed there a learned potential proposed more. The lowest form at the site was taken, which needn't be the lowest in the cell. Where hops were searched, it then settled, step by step, into any lower minimum that it reaches with its electrons kept, either over less than 0.2 eV or, if that minimum is no hop away, by a way no higher than its lowest hop. Values are for the settled form unless they say otherwise. Only forms with the H on metal were searched, and a hydroxyl beside trapped electrons may lie lower, as one did by 1.1 eV in r²SCAN in a cell of amorphous SnO₂. Further electrons count as the defect's if a metal within 4.2 Å of the H has a good share of them, so their trap may be a new bond beside it. Some starts at −1 moved metals, an O or the H by 1 to 3 Å to make room for one, and how fast such a form arises is unknown. The learned potential followed up only the first round of those starts, and only where that gave a new or lower form. A formation energy has the Fermi level at the conduction edge, counts O from ½O₂ and H from ½H₂ at rest, and has Kumagai and Oba's correction for a charge's images. A level (q/q′) is the Fermi level at which those charges tie. Levels are counted from the same method's conduction edge in the perfect cell, with its atoms at rest, so a negative one is in the gap and a positive one in the band. A site that has no such form, as one that traps nothing, has no value. A random sample of defects was repeated, across some tens of amorphous oxides of In or Sn with various other cations. From each method's conduction edge, 136 levels lay on average 0.53 eV higher in r²SCAN than in the RPA with G₀W₀'s edge, and 0.38 higher in HSE06 (20 and 14% of G₀W₀'s gap). DD-PBE0's and HISS's differed from the RPA's by 2 and 4% of it (root mean squares), though their gaps are 19 and 23% wider. None of those was a one-electron level, or that of a hydroxyl's own search. Shallow forms may ionise in a larger cell. Nothing that this method gives for defects in this film has been checked against measurements. Against six measured amorphous oxides with Sn or Mg, HSE06's gaps were on average 31% too narrow, and HISS's and DD-PBE0's 12 and 15% off (root mean squares). What follows is of the same method in oxides of In, Ga and Zn alone. We found no measured thermodynamic level or formation energy of this defect in an amorphous film, so those and their trends with composition are unchecked. In crystalline ZnO, r²SCAN makes H on an O site a shallow donor, as is observed. Five of hydrogen's harmonic wavenumbers in crystalline ZnO and In₂O₃ were 5.3% from measured ones in r²SCAN (root mean square, with the stretches' anharmonicity taken out), which just misses our bar of 5%. This defect's two were 8% low and 5% high. HSE06's gap of amorphous InGaZnO₄ is 21% under measured ones, and DD-PBE0's and HISS's are 8 to 9% over."], "members": [{"member": "cell 1, site 151 (In3)", "r²SCAN": 4.58, "HSE06": 4.37, "DD-PBE0": 4.06, "HISS": 4.62, "HSE06, relaxed": 4.28}, {"member": "cell 1, site 90 (In3Hf)", "r²SCAN": 4.66, "HSE06": 4.26, "DD-PBE0": 3.98, "HISS": 4.3, "HSE06, relaxed": 4.22}, {"member": "cell 2, site 136 (In4)", "r²SCAN": 5.11, "HSE06": 4.58, "DD-PBE0": 4.3, "HISS": 4.49, "HSE06, relaxed": 4.51}, {"member": "cell 2, site 71 (In4)", "note": "Its trapped form is shallow in r²SCAN."}, {"member": "cell 3, site 75 (In4)", "note": "Its trapped form is shallow in r²SCAN.", "r²SCAN": 5.47, "HSE06": 5.03, "DD-PBE0": 4.75, "HISS": 5.07, "HSE06, relaxed": 4.99}, {"member": "cell 3, site 96 (In3)", "note": "Its trapped form is shallow in r²SCAN.", "r²SCAN": 4.42, "HSE06": 4.08, "DD-PBE0": 3.8, "HISS": 4.13, "HSE06, relaxed": 4.04}, {"member": "cell 4, site 113 (In4)", "note": "Its trapped form is shallow in r²SCAN.", "r²SCAN": 5.19, "HSE06": 4.8, "DD-PBE0": 4.52, "HISS": 4.94, "HSE06, relaxed": 4.77}, {"member": "cell 4, site 87 (In3)", "r²SCAN": 3.03, "HSE06": 2.72, "DD-PBE0": 2.41, "HISS": 2.74, "HSE06, relaxed": 2.69}, {"member": "cell 5, site 134 (In4)", "r²SCAN": 4.45, "HSE06": 3.97, "DD-PBE0": 3.69, "HISS": 3.87, "HSE06, relaxed": 3.94}, {"member": "cell 5, site 150 (In3Hf)", "note": "Its trapped form is shallow in r²SCAN.", "r²SCAN": 5.37, "HSE06": 4.93, "DD-PBE0": 4.66, "HISS": 4.95, "HSE06, relaxed": 4.87}, {"member": "cell 6, site 150 (In4)", "note": "Its trapped form is shallow in r²SCAN.", "r²SCAN": 4.97, "HSE06": 4.53, "DD-PBE0": 4.25, "HISS": 4.58}, {"member": "cell 6, site 75 (In2Hf)", "r²SCAN": 5.0, "HSE06": 4.68, "DD-PBE0": 4.39, "HISS": 4.85, "HSE06, relaxed": 4.61}]}, {"quantity": "the energy of filling the same site's vacancy from H₂, from charge 0 to +1, for each H and with electrons at the conduction edge, in eV", "methods_and_checks": ["Plane-wave PAW DFT, in periodic amorphous cells of 52 to 72 metal atoms that a learned potential quenched and r²SCAN relaxed. r²SCAN found the structures, and the hybrids are single points there. DD-PBE0 has 1/ε∞ of exact exchange, and HISS is a double range-separated hybrid. \"HSE06, relaxed\" is no single point, but has each structure converged again in HSE06. At each charge DFT relaxed starting structures about the site, and for a full shell that stayed there a learned potential proposed more. The lowest form at the site was taken, which needn't be the lowest in the cell. Where hops were searched, it then settled, step by step, into any lower minimum that it reaches with its electrons kept, either over less than 0.2 eV or, if that minimum is no hop away, by a way no higher than its lowest hop. Values are for the settled form unless they say otherwise. Only forms with the H on metal were searched, and a hydroxyl beside trapped electrons may lie lower, as one did by 1.1 eV in r²SCAN in a cell of amorphous SnO₂. Further electrons count as the defect's if a metal within 4.2 Å of the H has a good share of them, so their trap may be a new bond beside it. Some starts at −1 moved metals, an O or the H by 1 to 3 Å to make room for one, and how fast such a form arises is unknown. The learned potential followed up only the first round of those starts, and only where that gave a new or lower form. A formation energy has the Fermi level at the conduction edge, counts O from ½O₂ and H from ½H₂ at rest, and has Kumagai and Oba's correction for a charge's images. A level (q/q′) is the Fermi level at which those charges tie. Levels are counted from the same method's conduction edge in the perfect cell, with its atoms at rest, so a negative one is in the gap and a positive one in the band. A site that has no such form, as one that traps nothing, has no value. A random sample of defects was repeated, across some tens of amorphous oxides of In or Sn with various other cations. From each method's conduction edge, 136 levels lay on average 0.53 eV higher in r²SCAN than in the RPA with G₀W₀'s edge, and 0.38 higher in HSE06 (20 and 14% of G₀W₀'s gap). DD-PBE0's and HISS's differed from the RPA's by 2 and 4% of it (root mean squares), though their gaps are 19 and 23% wider. None of those was a one-electron level, or that of a hydroxyl's own search. Shallow forms may ionise in a larger cell. Nothing that this method gives for defects in this film has been checked against measurements. Against six measured amorphous oxides with Sn or Mg, HSE06's gaps were on average 31% too narrow, and HISS's and DD-PBE0's 12 and 15% off (root mean squares). What follows is of the same method in oxides of In, Ga and Zn alone. We found no measured thermodynamic level or formation energy of this defect in an amorphous film, so those and their trends with composition are unchecked. In crystalline ZnO, r²SCAN makes H on an O site a shallow donor, as is observed. Five of hydrogen's harmonic wavenumbers in crystalline ZnO and In₂O₃ were 5.3% from measured ones in r²SCAN (root mean square, with the stretches' anharmonicity taken out), which just misses our bar of 5%. This defect's two were 8% low and 5% high. HSE06's gap of amorphous InGaZnO₄ is 21% under measured ones, and DD-PBE0's and HISS's are 8 to 9% over."], "members": [{"member": "cell 1, site 151 (In3)", "r²SCAN": -1.2, "HSE06": -0.99, "DD-PBE0": -0.7, "HISS": -0.86, "HSE06, relaxed": -0.93}, {"member": "cell 1, site 90 (In3Hf)", "note": "The bare vacancy is shallow in r²SCAN.", "r²SCAN": -0.6, "HSE06": -0.25, "DD-PBE0": 0.02, "HISS": -0.01, "HSE06, relaxed": -0.21}, {"member": "cell 2, site 136 (In4)", "r²SCAN": -0.09, "HSE06": 0.11, "DD-PBE0": 0.4, "HISS": 0.29, "HSE06, relaxed": 0.15}, {"member": "cell 3, site 75 (In4)", "note": "The bare vacancy is shallow in r²SCAN.", "r²SCAN": -0.51, "HSE06": -0.35, "DD-PBE0": -0.08, "HSE06, relaxed": -0.32}, {"member": "cell 3, site 96 (In3)", "r²SCAN": -0.46, "HSE06": -0.26, "DD-PBE0": 0.02, "HISS": -0.09, "HSE06, relaxed": -0.22}, {"member": "cell 4, site 113 (In4)", "r²SCAN": -0.45, "HSE06": -0.27, "DD-PBE0": 0.02, "HISS": -0.14, "HSE06, relaxed": -0.27}, {"member": "cell 4, site 87 (In3)", "r²SCAN": 0.24, "HSE06": 0.39, "DD-PBE0": 0.68, "HISS": 0.6, "HSE06, relaxed": 0.41}, {"member": "cell 5, site 134 (In4)", "r²SCAN": -0.36, "HSE06": -0.06, "DD-PBE0": 0.22, "HISS": 0.2, "HSE06, relaxed": -0.01}, {"member": "cell 6, site 75 (In2Hf)", "r²SCAN": -0.69, "HSE06": -0.59, "DD-PBE0": -0.3, "HISS": -0.48, "HSE06, relaxed": -0.54}]}, {"quantity": "the energy of filling the same site's vacancy from H₂, from charge +2 to +1, for each H and with electrons at the conduction edge, in eV", "methods_and_checks": ["Plane-wave PAW DFT, in periodic amorphous cells of 52 to 72 metal atoms that a learned potential quenched and r²SCAN relaxed. r²SCAN found the structures, and the hybrids are single points there. DD-PBE0 has 1/ε∞ of exact exchange, and HISS is a double range-separated hybrid. \"HSE06, relaxed\" is no single point, but has each structure converged again in HSE06. At each charge DFT relaxed starting structures about the site, and for a full shell that stayed there a learned potential proposed more. The lowest form at the site was taken, which needn't be the lowest in the cell. Where hops were searched, it then settled, step by step, into any lower minimum that it reaches with its electrons kept, either over less than 0.2 eV or, if that minimum is no hop away, by a way no higher than its lowest hop. Values are for the settled form unless they say otherwise. Only forms with the H on metal were searched, and a hydroxyl beside trapped electrons may lie lower, as one did by 1.1 eV in r²SCAN in a cell of amorphous SnO₂. Further electrons count as the defect's if a metal within 4.2 Å of the H has a good share of them, so their trap may be a new bond beside it. Some starts at −1 moved metals, an O or the H by 1 to 3 Å to make room for one, and how fast such a form arises is unknown. The learned potential followed up only the first round of those starts, and only where that gave a new or lower form. A formation energy has the Fermi level at the conduction edge, counts O from ½O₂ and H from ½H₂ at rest, and has Kumagai and Oba's correction for a charge's images. A level (q/q′) is the Fermi level at which those charges tie. Levels are counted from the same method's conduction edge in the perfect cell, with its atoms at rest, so a negative one is in the gap and a positive one in the band. A site that has no such form, as one that traps nothing, has no value. A random sample of defects was repeated, across some tens of amorphous oxides of In or Sn with various other cations. From each method's conduction edge, 136 levels lay on average 0.53 eV higher in r²SCAN than in the RPA with G₀W₀'s edge, and 0.38 higher in HSE06 (20 and 14% of G₀W₀'s gap). DD-PBE0's and HISS's differed from the RPA's by 2 and 4% of it (root mean squares), though their gaps are 19 and 23% wider. None of those was a one-electron level, or that of a hydroxyl's own search. Shallow forms may ionise in a larger cell. Nothing that this method gives for defects in this film has been checked against measurements. Against six measured amorphous oxides with Sn or Mg, HSE06's gaps were on average 31% too narrow, and HISS's and DD-PBE0's 12 and 15% off (root mean squares). What follows is of the same method in oxides of In, Ga and Zn alone. We found no measured thermodynamic level or formation energy of this defect in an amorphous film, so those and their trends with composition are unchecked. In crystalline ZnO, r²SCAN makes H on an O site a shallow donor, as is observed. Five of hydrogen's harmonic wavenumbers in crystalline ZnO and In₂O₃ were 5.3% from measured ones in r²SCAN (root mean square, with the stretches' anharmonicity taken out), which just misses our bar of 5%. This defect's two were 8% low and 5% high. HSE06's gap of amorphous InGaZnO₄ is 21% under measured ones, and DD-PBE0's and HISS's are 8 to 9% over."], "members": [{"member": "cell 1, site 151 (In3)", "r²SCAN": 0.22, "HSE06": -0.01, "DD-PBE0": -0.3, "HISS": -0.56, "HSE06, relaxed": -0.06}, {"member": "cell 1, site 90 (In3Hf)", "r²SCAN": 0.08, "HSE06": -0.12, "HISS": -0.65}, {"member": "cell 2, site 136 (In4)", "r²SCAN": -0.9, "HSE06": -0.99, "DD-PBE0": -1.29, "HISS": -1.43, "HSE06, relaxed": -0.99}, {"member": "cell 2, site 71 (In4)", "r²SCAN": 0.3, "HSE06": 0.25, "DD-PBE0": -0.04, "HISS": -0.12, "HSE06, relaxed": 0.23}, {"member": "cell 3, site 96 (In3)", "r²SCAN": 0.28, "HSE06": 0.2, "DD-PBE0": -0.09, "HISS": -0.18, "HSE06, relaxed": 0.16}, {"member": "cell 4, site 113 (In4)", "r²SCAN": 0.16, "HSE06": 0.06, "DD-PBE0": -0.23, "HISS": -0.32, "HSE06, relaxed": 0.06}, {"member": "cell 4, site 87 (In3)", "r²SCAN": -1.0, "HSE06": -1.14, "DD-PBE0": -1.44, "HISS": -1.61, "HSE06, relaxed": -1.14}, {"member": "cell 5, site 134 (In4)", "r²SCAN": -0.38, "HSE06": -0.44, "DD-PBE0": -0.74, "HISS": -0.84}, {"member": "cell 5, site 150 (In3Hf)", "r²SCAN": 0.45, "HSE06": 0.31, "DD-PBE0": 0.02, "HISS": -0.13}, {"member": "cell 6, site 150 (In4)"}]}, {"quantity": "the barrier of the lowest hop found at charge +1 (from H on metal to a hydroxyl), in eV", "methods_and_checks": ["Plane-wave PAW DFT, in periodic amorphous cells of 52 to 72 metal atoms that a learned potential quenched and r²SCAN relaxed. r²SCAN found the structures, and the hybrids are single points there. DD-PBE0 has 1/ε∞ of exact exchange, and HISS is a double range-separated hybrid. \"HSE06, relaxed\" is no single point, but has each structure converged again in HSE06. At each charge DFT relaxed starting structures about the site, and for a full shell that stayed there a learned potential proposed more. The lowest form at the site was taken, which needn't be the lowest in the cell. Where hops were searched, it then settled, step by step, into any lower minimum that it reaches with its electrons kept, either over less than 0.2 eV or, if that minimum is no hop away, by a way no higher than its lowest hop. Values are for the settled form unless they say otherwise. Only forms with the H on metal were searched, and a hydroxyl beside trapped electrons may lie lower, as one did by 1.1 eV in r²SCAN in a cell of amorphous SnO₂. Further electrons count as the defect's if a metal within 4.2 Å of the H has a good share of them, so their trap may be a new bond beside it. Some starts at −1 moved metals, an O or the H by 1 to 3 Å to make room for one, and how fast such a form arises is unknown. The learned potential followed up only the first round of those starts, and only where that gave a new or lower form. A hop moves an O or H by over 1.5 Å to another site, or changes what an H is bonded to. It keeps any trapped electrons at every minimum and saddle on its way, and in r²SCAN has a barrier back of at least 0.15 eV. Its barrier is r²SCAN's highest saddle over the start, with no zero-point energy or correction for images. Where it has several, those within 0.1 eV of that one were tested too, and some lower ones, as where its prefactor is large. Its rate adds the waiting time over any of them that lengthens the wait by a quarter or more in some method. An untested one may still be the slowest. A rate is along that one way, and counts no time in any minimum but the start. A hop's end may fall further. A single hop may be undone, so these aren't the activation energies of diffusion. A hop is a site's lowest of its sort in r²SCAN, even where the defect would sooner ionise. A site has no value where none of that sort was converged, and may have none where its search suggests a lower one, so those that have one needn't be typical. Nor has it one in a method in which the hop is shallow, with a filled level at its start or a counted saddle over the conduction edge or within 0.3 eV of it. A random sample of defects was repeated, across some tens of amorphous oxides of In or Sn with various other cations. Against the RPA at the same structures, 227 barriers differed by 14% of their mean in r²SCAN, 8% in HSE06, 7% in DD-PBE0 and 18% in HISS (root mean squares). On average r²SCAN's were 7% lower, and HISS's 7% higher. The following tests are of the same methods in amorphous In–Ga–Zn oxides, and not in this film. Converged again in cells eight times as large, in r²SCAN at the lower cutoff, 61 barriers moved by 0.10 eV (root mean square; 12% of their mean), and most where the defect rearranges the film widely. Nine more had saddles whose filled level lay over r²SCAN's conduction edge or within 0.3 eV of it, and at least four of those ionised. Even with their electrons kept at the defect, the nine fell by 25% on average (17% in HSE06 at those structures), and two by over 75%. Nothing that this method gives for defects in this film has been checked against measurements. Against six measured amorphous oxides with Sn or Mg, HSE06's gaps were on average 31% too narrow, and HISS's and DD-PBE0's 12 and 15% off (root mean squares). What follows is of the same method in oxides of In, Ga and Zn alone. We found no measured barrier or rate that is known to be this defect's, so these values are unchecked. Models of films' anneals and transistors' drift that were built on like calculations have missed their tests against measurements."], "members": [{"member": "cell 1, site 151 (In3)", "note": "In r²SCAN it would probably ionise first.", "r²SCAN": 1.61, "HSE06": 1.62, "DD-PBE0": 1.62, "HISS": 1.79, "HSE06, relaxed": 1.62}, {"member": "cell 1, site 90 (In3Hf)", "note": "In r²SCAN it would probably ionise first.", "r²SCAN": 1.21, "HSE06": 1.13, "DD-PBE0": 1.15, "HISS": 1.24, "HSE06, relaxed": 1.13}, {"member": "cell 2, site 136 (In4)", "r²SCAN": 0.91, "HSE06": 0.97, "DD-PBE0": 0.97, "HISS": 1.19, "HSE06, relaxed": 0.97}, {"member": "cell 2, site 71 (In4)", "r²SCAN": 1.47, "HSE06": 1.39, "DD-PBE0": 1.4, "HISS": 1.48, "HSE06, relaxed": 1.39}, {"member": "cell 3, site 75 (In4)", "note": "In r²SCAN it would probably ionise first.", "r²SCAN": 1.69, "HSE06": 1.76, "DD-PBE0": 1.77, "HISS": 2.1, "HSE06, relaxed": 1.78}, {"member": "cell 3, site 96 (In3)", "r²SCAN": 1.08, "HSE06": 1.01, "DD-PBE0": 1.02, "HISS": 1.17, "HSE06, relaxed": 1.0}, {"member": "cell 4, site 113 (In4)", "r²SCAN": 1.38, "HSE06": 1.46, "DD-PBE0": 1.48, "HISS": 1.75, "HSE06, relaxed": 1.47}, {"member": "cell 4, site 87 (In3)", "r²SCAN": 0.59, "HSE06": 0.67, "DD-PBE0": 0.68, "HISS": 0.92, "HSE06, relaxed": 0.67}, {"member": "cell 5, site 134 (In4)", "r²SCAN": 1.13, "HSE06": 1.07, "DD-PBE0": 1.09, "HISS": 1.22, "HSE06, relaxed": 1.08}, {"member": "cell 5, site 150 (In3Hf)", "r²SCAN": 1.39, "HSE06": 1.37, "DD-PBE0": 1.38, "HISS": 1.52}, {"member": "cell 6, site 150 (In4)", "r²SCAN": 1.14, "HSE06": 1.16, "DD-PBE0": 1.18, "HISS": 1.41, "HSE06, relaxed": 1.18}, {"member": "cell 6, site 75 (In2Hf)", "note": "Its own metals are In4.", "r²SCAN": 0.92, "HSE06": 0.85, "DD-PBE0": 0.87, "HISS": 0.98}], "agreement": {"margin": 0.05, "all methods": {"on_each_member's_sign": {"agree": 12, "disagree": 0}, "on_each_pair's_order": {"agree": 54, "disagree": 2, "too_close_to_tell": 10}}, "HSE06 against r²SCAN": {"on_each_member's_sign": {"agree": 12, "disagree": 0}, "on_each_pair's_order": {"agree": 58, "disagree": 1, "too_close_to_tell": 7}, "mean_difference": -0.005, "mean_absolute_difference_as_percent_of_the_mean_size": 4.8, "mean_absolute_difference_in_changes_between_members_as_percent_of_their_mean_size": 20.7}, "DD-PBE0 against r²SCAN": {"on_each_member's_sign": {"agree": 12, "disagree": 0}, "on_each_pair's_order": {"agree": 58, "disagree": 1, "too_close_to_tell": 7}, "mean_difference": 0.0075, "mean_absolute_difference_as_percent_of_the_mean_size": 4.6, "mean_absolute_difference_in_changes_between_members_as_percent_of_their_mean_size": 20.3}, "HISS against r²SCAN": {"on_each_member's_sign": {"agree": 12, "disagree": 0}, "on_each_pair's_order": {"agree": 54, "disagree": 2, "too_close_to_tell": 10}, "mean_difference": 0.188, "mean_absolute_difference_as_percent_of_the_mean_size": 15.5, "mean_absolute_difference_in_changes_between_members_as_percent_of_their_mean_size": 44.2}, "HSE06, relaxed against r²SCAN": {"on_each_member's_sign": {"agree": 10, "disagree": 0}, "on_each_pair's_order": {"agree": 39, "disagree": 1, "too_close_to_tell": 5}, "mean_difference": 0.008, "mean_absolute_difference_as_percent_of_the_mean_size": 5.4, "mean_absolute_difference_in_changes_between_members_as_percent_of_their_mean_size": 22.1}}}, {"quantity": "the barrier of the lowest hop found at charge +1 (H moves among the metals), in eV", "methods_and_checks": ["Plane-wave PAW DFT, in periodic amorphous cells of 52 to 72 metal atoms that a learned potential quenched and r²SCAN relaxed. r²SCAN found the structures, and the hybrids are single points there. DD-PBE0 has 1/ε∞ of exact exchange, and HISS is a double range-separated hybrid. \"HSE06, relaxed\" is no single point, but has each structure converged again in HSE06. At each charge DFT relaxed starting structures about the site, and for a full shell that stayed there a learned potential proposed more. The lowest form at the site was taken, which needn't be the lowest in the cell. Where hops were searched, it then settled, step by step, into any lower minimum that it reaches with its electrons kept, either over less than 0.2 eV or, if that minimum is no hop away, by a way no higher than its lowest hop. Values are for the settled form unless they say otherwise. Only forms with the H on metal were searched, and a hydroxyl beside trapped electrons may lie lower, as one did by 1.1 eV in r²SCAN in a cell of amorphous SnO₂. Further electrons count as the defect's if a metal within 4.2 Å of the H has a good share of them, so their trap may be a new bond beside it. Some starts at −1 moved metals, an O or the H by 1 to 3 Å to make room for one, and how fast such a form arises is unknown. The learned potential followed up only the first round of those starts, and only where that gave a new or lower form. A hop moves an O or H by over 1.5 Å to another site, or changes what an H is bonded to. It keeps any trapped electrons at every minimum and saddle on its way, and in r²SCAN has a barrier back of at least 0.15 eV. Its barrier is r²SCAN's highest saddle over the start, with no zero-point energy or correction for images. Where it has several, those within 0.1 eV of that one were tested too, and some lower ones, as where its prefactor is large. Its rate adds the waiting time over any of them that lengthens the wait by a quarter or more in some method. An untested one may still be the slowest. A rate is along that one way, and counts no time in any minimum but the start. A hop's end may fall further. A single hop may be undone, so these aren't the activation energies of diffusion. A hop is a site's lowest of its sort in r²SCAN, even where the defect would sooner ionise. A site has no value where none of that sort was converged, and may have none where its search suggests a lower one, so those that have one needn't be typical. Nor has it one in a method in which the hop is shallow, with a filled level at its start or a counted saddle over the conduction edge or within 0.3 eV of it. A random sample of defects was repeated, across some tens of amorphous oxides of In or Sn with various other cations. Against the RPA at the same structures, 227 barriers differed by 14% of their mean in r²SCAN, 8% in HSE06, 7% in DD-PBE0 and 18% in HISS (root mean squares). On average r²SCAN's were 7% lower, and HISS's 7% higher. The following tests are of the same methods in amorphous In–Ga–Zn oxides, and not in this film. Converged again in cells eight times as large, in r²SCAN at the lower cutoff, 61 barriers moved by 0.10 eV (root mean square; 12% of their mean), and most where the defect rearranges the film widely. Nine more had saddles whose filled level lay over r²SCAN's conduction edge or within 0.3 eV of it, and at least four of those ionised. Even with their electrons kept at the defect, the nine fell by 25% on average (17% in HSE06 at those structures), and two by over 75%. Nothing that this method gives for defects in this film has been checked against measurements. Against six measured amorphous oxides with Sn or Mg, HSE06's gaps were on average 31% too narrow, and HISS's and DD-PBE0's 12 and 15% off (root mean squares). What follows is of the same method in oxides of In, Ga and Zn alone. We found no measured barrier or rate that is known to be this defect's, so these values are unchecked. Models of films' anneals and transistors' drift that were built on like calculations have missed their tests against measurements."], "members": [{"member": "cell 1, site 90 (In3Hf)", "note": "In r²SCAN it would probably ionise first.", "r²SCAN": 1.2, "HSE06": 1.47, "DD-PBE0": 1.45, "HISS": 1.76, "HSE06, relaxed": 1.45}, {"member": "cell 2, site 71 (In4)", "r²SCAN": 0.87, "HSE06": 0.82, "DD-PBE0": 0.82, "HISS": 0.84, "HSE06, relaxed": 0.82}, {"member": "cell 3, site 75 (In4)", "note": "In r²SCAN it would probably ionise first.", "r²SCAN": 1.05, "HSE06": 1.02, "DD-PBE0": 1.02, "HISS": 1.1, "HSE06, relaxed": 1.05}, {"member": "cell 3, site 96 (In3)", "r²SCAN": 1.79, "HSE06": 1.79, "DD-PBE0": 1.8, "HISS": 1.94, "HSE06, relaxed": 1.79}, {"member": "cell 4, site 113 (In4)", "r²SCAN": 1.23, "HSE06": 1.21, "DD-PBE0": 1.21, "HISS": 1.27, "HSE06, relaxed": 1.2}, {"member": "cell 5, site 134 (In4)", "r²SCAN": 1.85, "HSE06": 1.76, "DD-PBE0": 1.77, "HISS": 1.77, "HSE06, relaxed": 1.75}, {"member": "cell 5, site 150 (In3Hf)", "r²SCAN": 1.36, "HSE06": 1.28, "DD-PBE0": 1.29, "HISS": 1.3}, {"member": "cell 6, site 150 (In4)", "r²SCAN": 0.6, "HSE06": 0.62, "DD-PBE0": 0.63, "HISS": 0.68}, {"member": "cell 6, site 75 (In2Hf)", "note": "Its own metals are In4.", "r²SCAN": 0.68, "HSE06": 0.7, "DD-PBE0": 0.7, "HISS": 0.77}]}]}